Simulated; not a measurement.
{"formula": "Sc6Ag5Sn", "space_group": "Immm", "property": "plasma frequency and Fermi velocity", "method": {"name": "r²SCAN", "program": "The DFT code and BoltzTraP2 26.3.1", "known_error": "In our tests on 28 metals, its plasma frequencies missed the measured ones by 13% in the median and were mostly too high, most of all in the magnets Fe and FeSn, at 1.7 and 2.6 times the measured."}, "notes": ["BoltzTraP2 interpolated the bands from 2428 irreducible k-points. The sums over the Fermi surface are at 300 K, without spin–orbit coupling. The plasma frequency is Drude's, unscreened. All electrons are taken to have one mean free path λ, which isn't calculated. Correlations that make electrons heavier are left out."], "values": {"plasma_frequency_eV": 3.56, "rms_fermi_velocity_1e5_m_per_s": 3.75, "resistivity_times_mean_free_path_1e-16_ohm_m2": 15.4, "lowest_plasma_frequency_eV": 2.9, "highest_plasma_frequency_eV": 3.95, "resistivity_times_mean_free_path_along_best_axis_1e-16_ohm_m2": 13.0, "resistivity_times_mean_free_path_along_worst_axis_1e-16_ohm_m2": 22.0}, "structure": {"cell": {"a": 4.854, "b": 6.909, "c": 14.594}, "sites": [["Sc", "4g", 0, 0.2416, 0], ["Sc", "8l", 0, 0.2546, 0.3302], ["Ag", "2b", 0, 0.5, 0.5], ["Ag", "4i", 0, 0, 0.1654], ["Ag", "4j", 0.5, 0, 0.3323], ["Sn", "2c", 0.5, 0.5, 0]], "relaxed_in": "r²SCAN", "starting_structure": "a calculated one from the Alexandria database"}, "ground_state": {"method": "r²SCAN", "program": "dft", "energy_above_hull_meV_per_atom": 31, "magnetic_order": "none"}, "notes_on_the_results": {"notes": ["The plasma frequency is 3.95 eV along c, 3.73 along a and 2.90 along b, with a root mean square of 3.56. On their own k-mesh, these sums have 0.70 states per eV and atom at the Fermi level.", "The resistivity times λ is 13.0 × 10⁻¹⁶ Ω m² along c, 13.7 along a and 22.0 along b, with a harmonic mean of 15.4."]}, "run_times": {"this_property": ["r²SCAN single point with band energies, 11 runs (12 atoms, 192 k-points): from 10 s (bands at 65 k-points) to 41 s (bands at 980 k-points) on 16 vCPUs (AMD EPYC), summing to 5.3 min.", "BoltzTraP2, band interpolation and Boltzmann transport, 5 runs (12 atoms): from 4 s (8 bands, 65 irreducible k-points) to 35 s (9 bands, 2,428 irreducible k-points) on 4 vCPUs (AMD EPYC), summing to 56 s.", "Together these used 88 vCPU-minutes."]}}